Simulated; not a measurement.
{"formula": "MgIn2SnAs4", "space_group": "I-42m", "property": "point defect", "of": {"defect": "interstitial H"}, "method": {"name": "HSE06 supercell at one k-point, with the atoms held where r²SCAN+rVV10 left them after a search in PBEsol, and corrected for its size", "program": "VASP 6.6.1, with our DFT code for the band gap and the permittivities, and pydefect 0.10.1 for the correction", "known_error": "Hydrogen's levels were 0.09 eV from measured ones on average in eight semiconductors."}, "notes": ["Charges from +1 to −1 were calculated, in a supercell of 48 atoms whose images lie 11.3 Å apart. There, at one mean-value k-point, away from Γ, VASP relaxed ten defect structures with PBEsol, and then, with r²SCAN+rVV10, the best at each charge that the defect held. A relaxation stops, often at its first step in the second functional, once it is predicted to gain under 4 meV more in the first or 8 meV in the second, and that gain is counted. One that runs out of steps may have up to 50 meV left. The size correction (after Kumagai and Oba) uses a static permittivity of 13.5 to 13.7 by axis.", "Only its likeliest places were calculated, so a lower one may have been missed. Only the nearest neighbours are listed, so longer bonds may be left out.", "A shallow level's depth isn't the hybrid's own, since the model takes its mass and permittivity from the study in r²SCAN."], "caution": "Some of these results are doubtful; see the notes after them.", "values": {"host_band_gap_eV": 0.92, "stable_charges": [1, 0], "transition_levels": [{"charges": "+1/0", "above_valence_band_eV": 0.92, "below_conduction_band_eV": 0.0, "kind": "shallow donor"}]}, "structure": {"cell": {"a": 6.075, "c": 12.02}, "sites": [["Mg", "2a", 0, 0, 0], ["In", "4d", 0, 0.5, 0.25], ["Sn", "2b", 0, 0, 0.5], ["As", "8i", 0.2493, 0.2493, 0.1229]], "relaxed_in": "r²SCAN+rVV10", "starting_structure": "a calculated one, made by putting other elements into a structure from the Materials Project or the Crystallography Open Database and relaxing it with the learned potential PET-OMat"}, "ground_state": {"method": "r²SCAN+rVV10", "program": "our DFT code", "energy_above_hull_meV_per_atom": 0, "magnetic_order": "none"}, "notes_on_the_results": {"notes": ["VASP then ran HSE06 on three of the defect's structures and on the perfect cell, with the atoms held. Those are the states that were stable in r²SCAN or might become so, and the hybrid hasn't tested any other charge. The valence-band top is the perfect cell's highest level, moved by r²SCAN's step from its k-point to the true top, and the gap of 0.9 eV is HSE06's by our DFT code. These values leave out spin–orbit coupling, which narrows the ground state's gap by 0.10 eV.", "As the Fermi level rises through the gap, the defect's charge goes from +1 to 0. (+1/0) is shallow: no deeper state of its electron was found, and a hydrogen-like model with a calculated band mass of 0.077 free-electron masses binds it by under 0.01 eV. No negative state was found to be stable in the gap (though the crossing (+1/−1) lies only 0.23 eV inside the conduction band).", "Counting from the valence-band top, the study from r²SCAN+rVV10's energies, in the same gap, has (+1/0) shallow, under 0.01 eV from the conduction-band bottom by a hydrogen-like model.", "At a charge of +1, it has 1 As at 1.54 Å.", "In HSE06 some of the charge is in a band at a charge of 0, so that state is left out.", "These further numbers aren't settled. A state at a charge of 0 isn't counted, since some of the charge is in a band. If it is counted, then by HSE06's own states, at +1, 0 and −1, (+1/0) lies 0.92 eV inside the conduction band. The energy of so spread an electron depends on the cell. At its one k-point, the perfect crystal's lowest empty level lies 1.20 eV above the conduction-band bottom, and the electron gains up to 0.10 eV by exchange with itself.", "The remaining notes are on the crystal's structure and ground state.", "At its size, the gap in r²SCAN+rVV10 is typically 20 to 40% too narrow, by our tests, and can be under half the real one."]}, "run_times": {"this_property": ["Our DFT code, r²SCAN single point, 2 runs (8 atoms): 7 s (75 k-points) and 7 s (200 k-points) on 4 vCPUs.", "Our DFT code, r²SCAN single point with band energies, 3 runs (8 atoms): from 8 s (5×5×5 k-mesh, bands at 3 k-points) to 20 s (5×5×5 k-mesh, bands at 70 k-points) on 4 vCPUs, summing to 36 s.", "Our DFT code, HSE06 single point (8 atoms, 75 k-points): 20 s on 16 vCPUs (AMD EPYC).", "Our DFT code, r²SCAN DFPT Γ-point phonons, permittivity and Born charges with their ground state (8 atoms, 200 k-points, further k-points of its own for the field's response): 6 s on one H100 GPU.", "pydefect, finite-size charge corrections, 12 runs: 2 to 3 s each on 4 vCPUs (AMD EPYC), summing to 25 s.", "Its runs, timed or not, include those on the perfect crystal, and the semilocal search for the defect's structures."]}}